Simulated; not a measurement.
{"title": "H₂O adding across the Si–N back bond (to *NH) of (*N)₂(*NH)Si(CH₃), on β-Si₃N₄(0001) with 6.0 NH₂ and 6.0 NH per nm²", "sort": "addition across a back bond", "process": "chemical etching, by neutral molecules or atoms in a vacuum, with no ions, light or solvent", "equation": "(*N)₂(*NH)Si(CH₃) + H₂O(g) → (*N)₂Si(CH₃)(OH)···*NH₂", "notation": "A star marks an atom that is bound to the rest of the solid, a dot a dangling bond, and (g) one molecule or atom in the gas.", "surface": "β-Si₃N₄(0001) with 6.0 NH₂ and 6.0 NH per nm². On the reacting Si atom, CH₃ took the place of NH₂.", "molecules": ["H₂O, water"], "series": [{"series": "A molecule breaks one of a surface atom's bonds (the proton's relay: none; the surface: β-Si₃N₄(0001) with 6.0 NH₂ and 6.0 NH per nm²; the site: 1; the bond: to *NH (a back bond); the atom's end groups: (CH₃); the atom's bonds to the solid: 3)", "what_changes": "the etchant", "here": "H₂O"}, {"series": "A molecule breaks one of a surface atom's bonds (the etchant: H₂O; the proton's relay: none; the surface: β-Si₃N₄(0001) with 6.0 NH₂ and 6.0 NH per nm²; the site: 1; the bond: to *NH (a back bond); the atom's bonds to the solid: 3)", "what_changes": "the atom's end groups", "here": "(CH₃)"}, {"series": "A molecule breaks one of a surface atom's bonds (the etchant: H₂O; the proton's relay: none; the atom's end groups: (CH₃); the atom's bonds to the solid: 3; the kind of bond: one to the solid)", "what_changes": "the surface and its site", "here": "β-Si₃N₄(0001) with 6.0 NH₂ and 6.0 NH per nm²; site 1; (*N)₂(*NH)Si(CH₃); bond to *NH (a back bond)"}], "method": {"slab": "The slab was cut from the bulk crystal, with five atomic planes. Its lowest layers are held at the bulk's places, and their cut bonds are capped with H. Its top was annealed with the learned potential PET-MAD-S 1.6, and r²SCAN+rVV10 then chose among several forms. For this record DFT relaxed all but the 60 held atoms of the slab's 160 (Si₄₅CH₄₆N₆₈), in a periodic cell of 13.16 by 13.16 Å at 120° (1.50 nm²) that is 25 Å high. The cell's sides and the held atoms' places were set beforehand, with our DFT code, another plane-wave PAW code.", "dft": "Plane-wave PAW DFT in VASP 6.6.1, with a cutoff of 500 eV, the Γ point alone, Gaussian smearing of 0.01 eV and a dipole correction. Each gas is one molecule in a box, at the same cutoff. The PAW datasets are VASP's C_GW_new, H_GW, N_GW_new, O_GW_new and Si, whose projectors are applied in real space on slabs. Structures were converged on r²SCAN+rVV10's own forces, to 0.03 eV/Å unless a doubt says otherwise, by our optimiser, in which a learned potential only chooses the next point. Each energy is then a single point from a fresh start, with its total moment held at a whole number. Where a closed shell on a slab had orbitals that polarise easily, or a narrow gap, a start with opposed moments was tried too, and a triplet if that won, if the gap was narrow or, in r²SCAN+rVV10, if one atom had filled and empty levels close together. A molecule with a small gap was tried at other total moments. Other methods began from r²SCAN+rVV10's moments, and on a slab kept an open shell's total. The lowest state is given, and that search can miss a lower one. The values in HSE06-D3(BJ), rev-vdW-DF2 and RPBE are such single points on r²SCAN+rVV10's structures, and not those methods' own minima or saddles. RPBE has no dispersion term, so can put a state that dispersion binds, as it does a large adsorbed molecule, far too high. Short launches in RPBE start each run, seed its spins, and print the charges of r²SCAN+rVV10's orbitals, which they then hold still. Their energies and forces, of which VASP can warn, aren't used. HSE06's exact exchange is on VASP's coarser grid (PRECFOCK = Fast), which by an estimate puts about 1% of such cases off by 0.02 to 0.05 eV, or over 10% of a small value.", "search": "Paths were searched with the potential PET-MAD (PET-MAD-S 1.6, learned from r²SCAN without spin), with D3(BJ) added. From 1 choice of reacting atoms it relaxed 158 poses with the bonds half made, tried to climb from 8 of them to saddles, and drove the bonds from 16 other starts, and found 17 paths, repeats included. 6 of the lowest paths were then tried in DFT. The record gives one that runs downhill from the gas if there is one, and otherwise the lowest, preferring those without side reactions. Each saddle has a negative curvature in DFT, and was followed down on both sides. A lower path, or another reaction altogether, may exist. Any barrier between the gas and the path's start wasn't searched for in DFT. Beside those counts, a second search from 24 new starts, with another learned potential, offered DFT two further paths. The lowest product was also sought by a second search, from new starts.", "clusters": "A value “on a cluster” is the slab's in HSE06-D3(BJ), plus the named method's less HSE06-D3(BJ)'s on CH13N3OSi2, which is cut from each structure around the reacting atoms, with H on its 7 cut bonds. A gas is its own cluster. Those runs are PySCF's, all-electron and scalar-relativistic (X2C), with density fitting and no counterpoise correction. The functionals are in x2c-TZVPPall with added diffuse functions, and the VV10 and rVV10 terms are evaluated on densities that were converged without them. CCSD(T) is on restricted Hartree–Fock orbitals in x2c-TZVPPall, with a frozen core, and without the empty natural orbitals that MP2 and HSE06 hardly fill. MP2 adds those orbitals and the step to x2c-QZVPPall with diffuse functions, without extrapolating. Whatever the cluster leaves out, such as most of a molecule's binding by dispersion, stays the hybrid's. As a test of the cut, the change from r²SCAN+rVV10 to HSE06-D3(BJ) in the barrier differs by 0.04 eV between cluster and slab, or 2% of that value. In six steps of deposition, ωB97M-V's values on a cluster lay a mean 0.07 eV (6%) from its values on the whole slab in our DFT code, mostly binding more, and 0.19 eV (25%) for one adsorption.", "zero_point_terms": "They are harmonic, from the vibrations of 13 atoms at and around the reacting bonds, with all the others held. DFT's are from central differences of 0.03 Å, which soften the turning of an X–H, so that a free H₂'s or HF's reads up to about 200i cm⁻¹. "}, "known_errors": ["Where 17 saddles from the same search were set against experiments, mostly for small molecules on silicon and metals, r²SCAN+rVV10's energy from the gas was off by 0.38 eV on average (70% of their mean size), and too low in 16. Against seven measured activation energies of eliminations from silanes, halodisilanes and germanes in the gas, r²SCAN+rVV10 with zero-point terms was off by 0.18 eV on average (8%), and missed our mark on the changes between like reactions (0.28 eV off, or about 100% of their mean size). On those molecules ωB97M-V (7%) and CCSD(T) (5%) met our marks. The highest step of one atom's removal didn't predict the measured activation energies of eight whole etches of Si and SiO₂, and missed our mark. Three of those, all by halogens or their atoms, had a stage for which no path to a stable product was found, and the other five were off by 0.8 eV on average (about 80%). These checks, and any counts of repeated searches, are from calculations in our DFT code, another code. The quickest 26 of 28 steps that were searched afresh in both codes had the same sort of outcome, though in one a search found only a part of the path. Their r²SCAN+rVV10 barriers and other energies differed by a mean 0.018 eV (under 2%), and by at most 0.05 eV but for two reaction energies (0.13 and 0.28 eV), whose searches probably found different products. The other 2 weren't compared.", "In a random 44 steps with a whole barrier, a harder search from another seed moved that by a mean 0.04 eV (3%), and lowered no highest saddle by over 0.05 eV, but in two it found only a barrier 0.3 or 0.5 eV (5 or 48%) higher. Of eight with a partial or stray path, it lowered one by 1.05 eV (75% of those barriers' mean). Of 11 with no barrier, it gave a saddle in one. ", "Energies are electronic ones, extrapolated to no smearing, with no zero-point, thermal or entropy terms and no spin–orbit coupling. They hold for this slab and coverage, and the slab's size wasn't varied for this case."], "doubts": ["The crystal's own narrow channels run straight through the slab, to its held back."], "reacting_bonds": {"mechanism_searched": "The reacting Si atom gains OH, and its N gains H. The learned potential found no product in which those two stay apart, so they may keep a dative bond (···).", "site_and_mechanism": "directly", "bonds_to_form": ["Si85–O161", "N99–H162"], "bonds_to_break": ["O161–H162"], "bonds_free_to_break_or_stay": ["Si85–N99"]}, "outcome": "One saddle was found on the path.", "values": [{"quantity": "barrier", "definition": "The energy of the saddle less that of the adsorbed complex. The path itself starts 0.11 eV above the latter, and no barrier between those two was calculated.", "eV": {"r²SCAN+rVV10": 2.15, "CCSD(T) on a cluster": 2.31, "HSE06-D3(BJ)": 2.2, "rev-vdW-DF2": 2.05, "RPBE": 2.41, "ωB97M-V on a cluster": 2.25}, "agreement": "The slab's 3 methods with dispersion span 0.15 eV, or 7% of r²SCAN+rVV10's value.", "zero_point_term_to_add_eV": {"r²SCAN+rVV10": -0.08}}, {"quantity": "saddle's energy from the gas", "definition": "The energy of the saddle less that of the reactants apart. It's negative where the saddle lies below the gas's level.", "eV": {"r²SCAN+rVV10": 1.58, "CCSD(T) on a cluster": 1.83, "HSE06-D3(BJ)": 1.71, "rev-vdW-DF2": 1.59, "RPBE": 2.34, "ωB97M-V on a cluster": 1.77}, "agreement": "The slab's 3 methods with dispersion agree on the sign, and span 0.13 eV, or 8% of r²SCAN+rVV10's value. RPBE, without dispersion, has the same sign as r²SCAN+rVV10.", "zero_point_term_to_add_eV": {"r²SCAN+rVV10": 0.02}}, {"quantity": "reverse barrier", "definition": "The energy of the saddle less that of the path's end.", "eV": {"r²SCAN+rVV10": 0.5, "CCSD(T) on a cluster": 0.65, "HSE06-D3(BJ)": 0.51, "rev-vdW-DF2": 0.48, "RPBE": 0.46, "ωB97M-V on a cluster": 0.61}, "agreement": "The slab's 3 methods with dispersion span 0.03 eV, or 6% of r²SCAN+rVV10's value.", "zero_point_term_to_add_eV": {"r²SCAN+rVV10": -0.14}}, {"quantity": "adsorption energy", "definition": "The energy of the adsorbed complex less that of the reactants apart. It's negative where the gas binds, before it reacts. Only places near the reacting sites were searched.", "eV": {"r²SCAN+rVV10": -0.56, "CCSD(T) on a cluster": -0.48, "HSE06-D3(BJ)": -0.49, "rev-vdW-DF2": -0.47, "RPBE": -0.07, "ωB97M-V on a cluster": -0.48}, "agreement": "The slab's 3 methods with dispersion agree on the sign, and span 0.09 eV, or 16% of r²SCAN+rVV10's value. RPBE, without dispersion, has the same sign as r²SCAN+rVV10.", "zero_point_term_to_add_eV": {"r²SCAN+rVV10": 0.1}}, {"quantity": "reaction energy", "definition": "The energy of the path's end less that of the reactants apart. It's negative where the step releases energy. The product is the minimum in which this path ends, and may not be the lowest.", "eV": {"r²SCAN+rVV10": 1.08, "CCSD(T) on a cluster": 1.18, "HSE06-D3(BJ)": 1.19, "rev-vdW-DF2": 1.11, "RPBE": 1.89, "ωB97M-V on a cluster": 1.16}, "agreement": "The slab's 3 methods with dispersion agree on the sign, and span 0.11 eV, or 10% of r²SCAN+rVV10's value. RPBE, without dispersion, has the same sign as r²SCAN+rVV10.", "zero_point_term_to_add_eV": {"r²SCAN+rVV10": 0.16}}], "rate_constants": {"about": "log₁₀ of rates in s⁻¹ over one saddle at one site, by harmonic transition-state theory. Each takes its method's energies, and r²SCAN+rVV10's quantum vibrations of the atoms that the zero-point terms cover, with those under 50 cm⁻¹ raised to that. The spread is that of the methods with dispersion. It isn't the whole error, since tunnelling, other paths, anharmonic motion and the other atoms' entropy are left out. None is given where a barrier is too low for the theory, or from a molecule that the method binds by under 3kT. They haven't been checked against measurements, and aren't rates of growth or etching.", "tables": [{"of": "From the gas over the saddle. It's for a free site and an ideal gas at 1 Torr, and holds while adsorbed molecules mostly desorb again. None is given where they would mostly fill the site.", "rates": [{"celsius": 25, "log10_per_second": {"r²SCAN+rVV10": -24.9, "CCSD(T) on a cluster": -29.1, "HSE06-D3(BJ)": -27.0, "rev-vdW-DF2": -24.9, "RPBE": -37.7, "ωB97M-V on a cluster": -28.0}, "spread_in_decades": 4.2}, {"celsius": 250, "log10_per_second": {"r²SCAN+rVV10": -13.6, "CCSD(T) on a cluster": -16.0, "HSE06-D3(BJ)": -14.7, "rev-vdW-DF2": -13.6, "RPBE": -20.9, "ωB97M-V on a cluster": -15.3}, "spread_in_decades": 2.4}, {"celsius": 600, "log10_per_second": {"r²SCAN+rVV10": -7.4, "CCSD(T) on a cluster": -8.9, "HSE06-D3(BJ)": -8.1, "rev-vdW-DF2": -7.4, "RPBE": -11.8, "ωB97M-V on a cluster": -8.5}, "spread_in_decades": 1.5}]}, {"of": "From the adsorbed complex over the saddle. The molecule can desorb instead, so this doesn't rank gases by how readily they react.", "rates": [{"celsius": 25, "log10_per_second": {"r²SCAN+rVV10": -22.7, "CCSD(T) on a cluster": -25.5, "HSE06-D3(BJ)": -23.6, "rev-vdW-DF2": -21.1, "RPBE": null, "ωB97M-V on a cluster": -24.4}, "spread_in_decades": 4.4}, {"celsius": 250, "log10_per_second": {"r²SCAN+rVV10": -7.8, "CCSD(T) on a cluster": -9.4, "HSE06-D3(BJ)": -8.3, "rev-vdW-DF2": -6.9, "RPBE": null, "ωB97M-V on a cluster": -8.8}, "spread_in_decades": 2.5}, {"celsius": 600, "log10_per_second": {"r²SCAN+rVV10": 0.1, "CCSD(T) on a cluster": -0.8, "HSE06-D3(BJ)": -0.2, "rev-vdW-DF2": 0.7, "RPBE": null, "ωB97M-V on a cluster": -0.4}, "spread_in_decades": 1.5}]}, {"of": "Backwards from the path's end over the saddle.", "rates": [{"celsius": 25, "log10_per_second": {"r²SCAN+rVV10": 6.7, "CCSD(T) on a cluster": 4.1, "HSE06-D3(BJ)": 6.4, "rev-vdW-DF2": 7.0, "RPBE": 7.4, "ωB97M-V on a cluster": 4.8}, "spread_in_decades": 2.9}, {"celsius": 250, "log10_per_second": {"r²SCAN+rVV10": 9.5, "CCSD(T) on a cluster": 8.0, "HSE06-D3(BJ)": 9.3, "rev-vdW-DF2": 9.7, "RPBE": 9.9, "ωB97M-V on a cluster": 8.4}, "spread_in_decades": 1.7}, {"celsius": 600, "log10_per_second": {"r²SCAN+rVV10": 11.0, "CCSD(T) on a cluster": 10.1, "HSE06-D3(BJ)": 10.9, "rev-vdW-DF2": 11.1, "RPBE": 11.3, "ωB97M-V on a cluster": 10.4}, "spread_in_decades": 1.0}]}]}, "notes": ["A separate search over sites and conformers found no product of this equation alone that lies more than 0.05 eV below this path's."], "states": {"about": "All of these are r²SCAN+rVV10's, unless a key names another method. An atom's number is its place in the cell, and a bonded neighbour is any atom within about 1.3 times the sum of the covalent radii, which at a saddle can be a mere contact. Energies count from the surface before the step, with any arriving gas far away. An imaginary wavenumber is from DFT's curvature along a direction that the optimiser's model gave, so its size is roughly a lower limit. Stiff vibrations are the harmonic ones above 1300 cm⁻¹, of the atoms around the reacting bonds alone. A slab's gap and edges are those of the whole thin slab at its k-points, surface states and underside included, so they aren't the material's own. Where a molecule has no bound empty level, its LUMO is a state of its box. The dipole is the whole cell's, and is positive where its positive end is on top. Bader's charges are from VASP's smooth valence density, in basins that critic2 found, and in tests lay up to 0.23 e from those of our DFT code (about 6% of Si's, and 10% of H's). ", "in_order": [{"state": "the surface before the step", "is": "a minimum", "lengths_Å": {"Si85–N99": 1.71}, "stiff_vibrations_per_cm": [1435, 1448, 2999, 3079, 3115, 3384], "bonded_neighbours_Å": {"Si85": "N99 1.71, N94 1.74, N79 1.74, C157 1.87", "N99": "H132 1.02, Si72 1.71, Si85 1.71"}, "bader_charges_e": {"Si85": 3.02, "N99": -2.02}, "gap_eV": {"r²SCAN+rVV10": 3.74, "HSE06-D3(BJ)": 4.18}, "band_edges_from_the_vacuum_eV": {"r²SCAN+rVV10": {"highest_filled": -4.31, "lowest_empty": -0.57}, "HSE06-D3(BJ)": {"highest_filled": -4.92, "lowest_empty": -0.74}}, "dipole_e_Å": 0.7, "angles_deg": {"Si85–N99–Si72": 128}}, {"state": "the arriving gas", "is": "a molecule of H₂O", "lengths_Å": {"O161–H162": 0.96}, "stiff_vibrations_per_cm": [1629, 3778, 3882], "bonded_neighbours_Å": {"O161": "H162 0.96, H163 0.96", "H162": "O161 0.96"}, "bader_charges_e": {"O161": -1.25, "H162": 0.62}, "homo_lumo_gap_eV": {"r²SCAN+rVV10": 7.19, "HSE06-D3(BJ)": 7.95}}, {"state": "the adsorbed complex", "is": "a minimum off the path, the lowest that was found with the gas whole, which may lie at another site", "energy_eV": -0.56, "lengths_Å": {"O161–H162": 0.98, "H163–N134": 1.89, "H162–N148": 1.95}, "bonded_neighbours_Å": {"N134": "H136 1.02, H138 1.02, Si87 1.75", "N148": "H151 1.02, H154 1.02, Si91 1.75", "O161": "H162 0.98, H163 0.98", "H162": "O161 0.98", "H163": "O161 0.98"}, "bader_charges_e": {"N134": -1.61, "N148": -1.62, "O161": -1.34, "H162": 0.64, "H163": 0.64, "sum over the atoms from the gas": -0.07}, "gap_eV": {"r²SCAN+rVV10": 3.92, "HSE06-D3(BJ)": 4.44}, "dipole_e_Å": 0.39}, {"state": "the path's start", "is": "a minimum", "energy_eV": -0.46, "lengths_Å": {"Si85–O161": 5.94, "N99–H162": 4.37, "O161–H162": 1.0, "Si85–N99": 1.72}}, {"state": "the saddle", "is": "a saddle", "energy_eV": 1.58, "lengths_Å": {"Si85–O161": 2.06, "N99–H162": 1.17, "O161–H162": 1.27, "Si85–N99": 1.85}, "angles_deg": {"H162–O161–Si85": 69, "N99–Si85–O161": 72, "O161–H162–N99": 139, "Si85–N99–H162": 79}, "imaginary_wavenumber_per_cm": 720, "bonded_neighbours_Å": {"Si85": "N94 1.79, N79 1.79, N99 1.85, C157 1.91, O161 2.06", "N99": "H132 1.03, H162 1.17, Si72 1.74, Si85 1.85", "O161": "H163 0.97, Si85 2.06", "H162": "N99 1.17"}, "bader_charges_e": {"Si85": 3.0, "N99": -1.92, "O161": -1.4, "H162": 0.57, "sum over the atoms from the gas": -0.19}, "gap_eV": {"r²SCAN+rVV10": 3.84, "HSE06-D3(BJ)": 4.34}, "dipole_e_Å": 0.56}, {"state": "the path's end", "is": "a minimum", "energy_eV": 1.08, "lengths_Å": {"Si85–O161": 1.77, "N99–H162": 1.03, "O161–H162": 2.04, "Si85–N99": 1.88}, "bonded_neighbours_Å": {"Si85": "O161 1.77, N79 1.82, N99 1.88, N94 1.88, C157 1.93", "N99": "H132 1.03, H162 1.03, Si72 1.79, Si85 1.88", "O161": "H163 0.97, Si85 1.77", "H162": "N99 1.03"}, "bader_charges_e": {"Si85": 3.04, "N99": -1.81, "O161": -1.48, "H162": 0.51, "sum over the atoms from the gas": -0.34}, "gap_eV": {"r²SCAN+rVV10": 3.78, "HSE06-D3(BJ)": 4.27}, "dipole_e_Å": 0.61}]}, "structures": {"about": "Positions in Å of the reacting groups and the atoms that hold them, with the vacuum along +z. The minima and saddles are r²SCAN+rVV10's. The slab is periodic in its plane, so two bonded atoms may be printed a cell apart.", "the path's start": "Si72 -1.17 2.41 11.56; N79 1.95 1.37 11.56; Si85 1.53 2.19 13.04; N94 2.19 3.79 13.16; N99 -0.17 2.43 12.95; H132 -0.47 3.18 13.59; C157 1.88 1.32 14.66; O161 -2.19 -1.28 16.11; H162 -2.14 -0.40 15.62; H163 -1.98 -1.08 17.02", "the saddle": "Si72 -1.19 2.44 11.53; N79 1.93 1.35 11.63; Si85 1.58 2.10 13.21; N94 2.16 3.78 13.11; N99 -0.21 2.53 12.96; H132 -0.54 3.26 13.60; C157 2.49 1.71 14.86; O161 0.43 0.58 13.99; H162 -0.30 1.46 13.42; H163 0.85 -0.21 13.61", "the path's end": "Si72 -1.22 2.45 11.51; N79 1.92 1.35 11.62; Si85 1.42 1.98 13.25; N94 2.10 3.73 13.12; N99 -0.31 2.66 13.04; H132 -0.43 3.63 13.39; C157 2.39 1.69 14.89; O161 0.43 0.60 13.72; H162 -0.90 2.14 13.71; H163 1.02 -0.17 13.75"}, "run_times": ["relaxations with the learned potential PET-MAD and D3(BJ) (160 atoms): 130 s on 8 vCPUs (AMD EPYC).", "search for the lowest product with the learned potential PET-MAD and D3(BJ), 2 runs (163 atoms): 501 to 829 s each on 16 vCPUs (AMD EPYC).", "search for the step's paths with the learned potential PET-MAD and D3(BJ) (163 atoms): 5,944 s on 16 vCPUs (AMD EPYC).", "starts for a second search with the learned potential PET-MAD and D3(BJ) (163 atoms): 324 s on 8 vCPUs (AMD EPYC).", "searches for saddles and their ends with a learned potential, and not DFT (163 atoms): 116 s on one shared H100.", "single points on a second search's paths with the learned potential PET-MAD and D3(BJ) (163 atoms): 195 s on 4 vCPUs (AMD EPYC).", "first guesses at the step's saddles with the learned potential PET-MAD and D3(BJ) (163 atoms): 567 s on 16 vCPUs (AMD EPYC).", "relaxations with a learned potential, and not DFT (163 atoms): 26 s on one shared H100.", "checks of the proposed structures with the learned potential PET-MAD and D3(BJ) (163 atoms): 36 s on 8 vCPUs (AMD EPYC).", "single points of a molecule or a capped cluster in HSE06-D3(BJ), ωB97M-V, r²SCAN+rVV10, in a triple-zeta basis, in PySCF, 5 runs (3 to 20 atoms): 12 to 116 s each on 8 vCPUs (AMD EPYC).", "CCSD(T) of a molecule or a capped cluster in a triple-zeta basis, with MP2 in a quadruple-zeta one, in PySCF, 2 runs (3 to 17 atoms): 6 to 169 s each on 8 vCPUs (AMD EPYC).", "CCSD(T) of a molecule or a capped cluster in a triple-zeta basis, with MP2 in a quadruple-zeta one, in PySCF, 3 runs (20 atoms): 250 to 353 s each on 16 vCPUs (AMD EPYC, Intel Xeon)."]}